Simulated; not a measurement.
{"formula": "BaCuTiSe3", "space_group": "Cmcm", "property": "magnetic ordering temperature, exchange couplings and magnons", "method": {"name": "r²SCAN fit to collinear orders' energies, with a classical Monte Carlo", "program": "The DFT code and UppASD 6.0.2", "known_error": "On insulators in our tests, it came within a quarter of the measured ordering temperature for 8 of 17, and was mostly too high."}, "notes": ["These values belong to the calculated collinear order, which may well not be the real one, and another order would have others.", "The couplings are from the energies of collinear orders, with the relaxed crystal held. 17 runs were made, in cells of up to 36 atoms. The k-meshes have 96 to 288 points.", "The model leaves out anisotropy, which can hold a collinear order against a small gain.", "The Curie–Weiss temperature is much rougher than an ordering temperature, and can have the wrong sign where couplings compete.", "A coupling's neighbours are the number of such pairs that an atom of its first site has, on average.", "With the same couplings, quantum spins S would have mean-field and Curie–Weiss temperatures (S + 1)/S times as large as these classical ones.", "The remaining notes are on the crystal's structure and ground state.", "r²SCAN can choose the wrong magnetic order, or give one to a crystal that really has none."], "caution": "Some of these results are doubtful; see the notes after them.", "values": {"curie_temperature_K": null, "mean_field_temperature_K": null, "curie_weiss_temperature_K": 21, "model_keeps_the_order": false, "magnon_bandwidth_meV": null, "mean_spins_with_what_they_induce_μB": {"Ti": 1.0}, "chief_couplings": [{"pair": "Ti–Ti", "distance_Å": 4.04, "neighbours": 2, "J_meV": 3.08}, {"pair": "Ti–Ti", "distance_Å": 4.99, "neighbours": 2, "J_meV": 0.81}, {"pair": "Ti–Ti", "distance_Å": 8.09, "neighbours": 2, "J_meV": -1.22}]}, "structure": {"cell": {"a": 4.044, "b": 13.831, "c": 9.988}, "sites": [["Ba", "4c", 0, 0.2474, 0.25], ["Cu", "4c", 0, 0.5309, 0.25], ["Ti", "4a", 0, 0, 0], ["Se", "4c", 0, 0.9338, 0.25], ["Se", "8f", 0, 0.3743, 0.5486]], "relaxed_in": "r²SCAN", "starting_structure": "a calculated one from the Alexandria database"}, "ground_state": {"method": "r²SCAN", "program": "dft", "energy_above_hull_meV_per_atom": 49, "magnetic_order": "ferromagnetic", "kind_of_order_is_decided_in_this_method": false}, "notes_on_the_results": {"notes": ["They are fitted to E = −Σ J e·e over pairs of unit vectors, so a positive J favours parallel spins. There are 5 couplings, out to 8.1 Å, which take in those of longer bonds. Of the couplings, 2 are too small to tell from none, and taken as none. The fit misses the energies by 0.07 meV per spin, where those energies span 7.8 meV per spin.", "All of one atom's couplings add up to: Ti +5.33 meV.", "Cooled in UppASD, the model ends in a spiral or canted state, 0.34 meV per spin below this order. That gain is 11.2% of the cooled state's energy. In that state the Ti–Ti pairs at 4.04 Å that are parallel in this order have a mean cosine of +0.62, and the Ti–Ti pairs at 8.09 Å that are parallel in this order have a mean cosine of −0.22.", "In a classical Monte Carlo (UppASD) the cooled state orders at 6.3 K, against 23 K in mean field. Since that state isn't the collinear order that was calculated, neither of its temperatures is given as a value. In one direction its order has next to no stiffness, since its layers or chains are hardly coupled or since couplings cancel, and a lone layer or chain of such spins never quite orders. So the Monte Carlo's figure is only an estimate: the temperature at which the order spreads across the finite sample that was simulated, or across one of its layers. Whether and where the real crystal orders would depend on its anisotropy and on quantum fluctuations, which are left out.", "The remaining notes are on the crystal's structure and ground state.", "The magnetic order is undecided, since the lowest states are too close to rank with confidence.", "Without a U, the gap in r²SCAN of a compound with moments on an open d shell can be several times too narrow."]}, "run_times": {"this_property": ["r²SCAN single point, 11 runs (spin-polarised): from 90 s (12 atoms, 288 k-points) to 13 min (24 atoms, 144 k-points) on 4 vCPUs (Intel Xeon), summing to 63 min.", "r²SCAN single point, 6 runs (spin-polarised): from 2.0 min to 9.5 min (both of those: 36 atoms, 96 k-points) on 16 vCPUs (Intel Xeon), summing to 29 min.", "UppASD, classical Heisenberg Monte Carlo temperature scan with the model's ground state (2 spins and 6 couplings per cell, supercells of some thousands of spins): 54 s on 16 vCPUs (AMD EPYC).", "Together these used 12 vCPU-hours."]}}